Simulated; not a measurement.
{"formula": "Cs3LiU2Se6", "space_group": "C2/m", "property": "orbital make-up of the electronic states", "method": {"name": "r²SCAN+rVV10, with Löwdin's projections of the states", "program": "our DFT code", "known_error": "In our tests on 61 crystals, our DFT code and VASP agreed within 0.05 eV on a centre and 1 point on a share nine times in ten, but another choice of orbitals often changes a share by 10 to 60% of itself, and typically moves a centre by 0.1 eV, or by 0.3 for an early metal's d and 0.7 for a metal's p."}, "notes": ["Our DFT code projects the states on free atoms' orbitals, made orthogonal by Löwdin's method, and our own script averages over energy, so counts and shares are approximate.", "A shell's centre is the mean energy of the middle 80% of its filled states, over all its element's atoms, and its marks are the means around their 10% and 90% points. Its count includes its share of the bonds, so a formally empty shell has one too.", "Energies are from the Fermi level, and states are counted down to −12 eV, or −17 for Cs 5p, U 6d and Se 4p. A shell may have gaps between its marks, so its centre is a mean and needn't be a level. Weight in a distant band can pull a mark far out, and the centre too.", "In reality the 5f states of U are much changed by spin–orbit coupling and by correlation, which are left out, so their figures are only a rough guide.", "Densities of states are of both spins, and are converged to about 5%, except beside narrow peaks and in dips. Those at the Fermi level are averaged over about 0.1 eV, so beside a steep edge they take in its tail.", "The empty d shell of Cs isn't projected on, though those of Ca, Sr and Ba are. So the other atoms' figures take in part of that weight, and can read up to about a fifth higher than they would beside one of those three.", "The rest of the states lies in shells that aren't named, such as most elements' outer s, or in no orbital, as between the atoms. Most metals' empty p shells aren't projected on, so their neighbours' counts and shares take in part of that weight.", "The d shell of U is wide enough to take in part of the neighbours' states, so its weight in the filled states and at the Fermi level can be too high.", "These states are calculated without spin–orbit coupling, which would split Cs 5p and Se 4p.", "The remaining notes are on the crystal's structure and ground state.", "A partly filled 5f shell has several states in r²SCAN, and a calculation can end in one that is up to 0.1 eV per atom above the lowest, with another gap and another ranking of the magnetic orders.", "The ground state's moments on uranium are the spins alone, without the orbital moments that spin–orbit coupling brings. The real moments on uranium, and their order, may be quite different, or they may vanish.", "r²SCAN puts the filled 5f levels of uranium too high and the empty ones too low, which can close a gap, and then makes its magnetic order unreliable.", "The ground state's two gaps alone don't show whether spin–orbit coupling has inverted the bands.", "r²SCAN+rVV10 can give a metal moments that are too large, or that the real one lacks, and can choose the wrong order."], "caution": "The crystal's structure or ground state is in some doubt; see the notes after the results.", "structure": {"cell": {"a": 7.334, "b": 12.727, "c": 8.623, "beta": 106.22}, "sites": [["Cs", "2a", 0, 0, 0], ["Cs", "4g", 0, 0.3424, 0], ["Li", "2d", 0, 0.5, 0.5], ["U", "4h", 0, 0.167, 0.5], ["Se", "4i", 0.2152, 0, 0.6813], ["Se", "8j", 0.2368, 0.3249, 0.6881]], "relaxed_in": "r²SCAN+rVV10", "starting_structure": "a calculated one from the Alexandria database"}, "values": {"filled_shells": {"Cs 5p": {"electrons_per_atom": 6.0, "centre_eV": -9.54, "lower_mark_eV": -10.0, "upper_mark_eV": -9.3}, "U 6d": {"electrons_per_atom": 2.4, "centre_eV": null, "lower_mark_eV": null, "upper_mark_eV": -2.3}, "U 5f": {"electrons_per_atom": 2.9, "centre_eV": -1.03, "lower_mark_eV": -2.4, "upper_mark_eV": -0.2}, "Se 4p": {"electrons_per_atom": 4.7, "centre_eV": -2.63, "lower_mark_eV": -3.7, "upper_mark_eV": -1.8}}, "states_at_the_fermi_level_per_eV_per_atom": 0.19, "mean_states_per_eV_per_atom_in_ranges_from_the_fermi_level": {"−1.5 to 0 eV": 0.22, "−0.3 to 0 eV": 0.22, "0 to 0.3 eV": 0.2, "0 to 1.5 eV": 0.7}, "shares_at_the_fermi_level_percent": {"U 5f": 81, "Se 4p": 11, "U 6d": 5, "the rest": 3}, "states_at_the_fermi_level_per_eV_per_atom_of_its_element": {"U 6d": 0.06, "U 5f": 0.93, "Se 4p": 0.043}}, "ground_state": {"method": "r²SCAN+rVV10", "program": "our DFT code", "energy_above_hull_meV_per_atom": 11, "magnetic_order": "ferromagnetic", "kind_of_order_is_decided_in_this_method": false}, "notes_on_the_results": {"notes": ["Part of U 6d lies far down, among the s bands, which pull its lower mark down to −12.8 eV, and can pull its centre too, which comes out at −4.39 eV, so neither is given as a value.", "Within 1.5 eV of the Fermi level the density of states, per eV and atom and averaged over about 0.1 eV, is highest (2.56) at +1.45 eV. Unaveraged, it is under 0.002, as in a gap or a very light band, from about −1.52 to −0.87 eV.", "The remaining notes are on the crystal's structure and ground state.", "The magnetic order is undecided, since the states that were compared may fill their orbitals differently.", "The gap depends on the magnetic order: on the k-points of the final runs in r²SCAN+rVV10, an order with opposed spins at +15.2 meV per U has a gap of about 0.4 eV, where the given order has none.", "The ground state's bands, in r²SCAN+rVV10, touch or overlap only slightly, and that functional can close a real gap."]}, "run_times": {"this_property": ["Our DFT code, r²SCAN+rVV10 single point with density of states (12 atoms, 180 k-points, 968-point k-mesh for the density of states, spin-polarised): 1.9 min on 16 vCPUs (AMD EPYC)."]}}